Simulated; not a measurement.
{"material": "amorphous SiO₂/largely crystalline HfO₂ with an oxide layer of Nd", "family": "dipole layers between amorphous silica and largely crystalline hafnia", "design": {"dopant": "Nd", "codopant": null, "share": 50}, "added_cations_1e14_per_cm2": {"Nd": 7.26}, "method": "Learned potentials made this structure. NEP89 quenched the two films, and PET-MAD relaxed them, and then, with every mass set to 25 u, melted the middle of the stack at 5000 K, held it at 3200 K for 4.5 ps, cooled it to 1400 K in 9 ps and then to 100 K, and relaxed it. r²SCAN in our DFT code at 500 eV (PAW, Γ point, dipole correction) then relaxed it for up to 12 steps, towards 0.12 eV/Å. Atoms tagged 0 stayed where the potentials put them, and those tagged 2 moved as one body. The undoped stacks' and crystalline oxides' values were calculated beforehand in our DFT code, with the same PAW files. A threshold shift is the vacuum step of a blank, which is the same stack with a layer of HfO₂, less this stack's. The learned potential is poor for open 4f shells, so it melted La in place of Nd, and only the DFT relaxation tells the two apart. There Nd is trivalent, with its 4f electrons held in the core, so their levels are left out of the gap.", "check_against_measurements": "This method missed its check: for six elements, differences between mean shifts were 0.32 V off, where 0.25 was allowed and predicting no change gives 0.44. That supports a large change's direction, and not its size. The other quantities are unchecked. No measured shift was compared for Nd.", "limits": "There is no silicon channel, gate metal or fixed charge, and the layer was put at the interface by hand. The potentials have no explicit long-range electrostatics. PET-MAD's energies favour large dipoles more than r²SCAN's do, so it probably exaggerates differences between layers. The slab's free faces can set its gap. The melt's height is fixed by an assumed volume for each oxide, which the added thickness mostly repeats.", "note": "This is one small glass. Its step scatters from glass to glass by 0.6 to 1.2 V, depending on the layer, so only the mean of many is a prediction. A state's shares are as our DFT code divides it among the atoms, and another division would give other shares.", "caution": "Some of these results are doubtful; see the notes after them.", "zero_of_the_shifts": "The blank only adds HfO₂ to HfO₂, which should shift nothing, yet its vacuum step lies 0.26 ± 0.05 V from that of the stack with no layer, for an unknown cause. So the zero of these shifts is unsure by about that much, and those from the blank were mostly more negative than the measured ones.", "threshold_shift_of_all_cells_V": {"mean": -0.508, "standard_error": 0.069, "cells": 127, "mean_from_the_stack_with_no_layer": -0.242}, "r2SCAN": {"vacuum_step_hafnia_less_silica_eV": -0.875, "slab_gap_eV": 3.493, "highest_filled_state_shares": {"O": 0.93, "Si": 0.0, "Hf": 0.01, "Nd": 0.06}, "lowest_empty_state_shares": {"O": 0.42, "Si": 0.0, "Hf": 0.56, "Nd": 0.03}, "threshold_shift_V": -0.619, "largest_force_left_eV_per_angstrom": 0.097, "dopants": {"Nd": {"effective_coordination_number": 4.95, "oxygen_bond_angstrom": 2.359, "share_of_its_oxygens_on_Si": 0.42, "share_of_its_oxygens_on_Hf": 0.61}}, "Si_O_Si_bridges": 42, "oxygens_on_one_Si": 13, "O_O_bonds": 0}, "HSE06_on_that_structure": {"vacuum_step_hafnia_less_silica_eV": -1.036, "slab_gap_eV": 4.392}, "structure_from_the_learned_potentials": {"cell_angstrom": [10.5, 10.5, 29.0], "elements": "O Si Si O O Si Si O O Si O O Si O O O O O Si O O O O O O O O O Si O O Si O O O Si Si O O O Si O O O Si O O Si O O Si Si Si O Si O O O O Si O O Si Si Si O Si Si O O O O Hf Hf O Hf Hf O O O Hf Hf O O O O O O O O O O Hf O O O Hf Hf Hf O O O O O O Hf O Hf O O O O O O O O O Hf Hf Hf O O O Hf O O O Hf O O Hf Hf Hf O O Hf O O Hf O O Hf O Hf O O O O Nd O O Nd Nd O Nd Nd O Nd O O Nd O O Nd", "tags": "10001011111010010011000010101010111011110000100001011100011010100010011012111211221212221212222112122111222112121122222121111112121121222211112211111111111111111111", "positions_angstrom": [[10.252, 0.094, 9.765], [2.773, 7.508, 5.934], [5.548, 6.995, 6.738], [3.584, 1.217, 7.68], [3.818, 0.458, 10.349], [3.217, 6.475, 8.445], [9.531, 5.67, 10.353], [1.194, 1.577, 15.137], [1.765, 1.73, 9.544], [4.118, 0.942, 11.906], [8.646, 2.354, 8.962], [2.497, 7.604, 7.534], [0.173, 0.808, 16.188], [8.548, 8.969, 5.776], [0.393, 4.509, 6.513], [7.22, 9.52, 11.915], [6.854, 7.806, 7.25], [10.115, 5.268, 8.876], [3.342, 1.59, 9.252], [5.415, 7.2, 11.966], [9.142, 8.653, 8.347], [6.147, 5.694, 5.977], [2.276, 0.732, 5.547], [8.913, 0.657, 7.314], [8.731, 4.424, 11.063], [10.33, 0.14, 5.169], [0.909, 0.781, 12.077], [8.212, 4.478, 7.22], [0.58, 1.26, 10.556], [4.796, 1.503, 5.397], [8.435, 6.838, 10.287], [2.027, 4.667, 6.467], [2.868, 6.726, 9.989], [10.218, 2.612, 10.83], [3.432, 2.396, 12.133], [0.05, 9.358, 8.767], [5.53, 3.776, 9.496], [4.146, 2.949, 9.6], [3.659, 0.004, 13.124], [1.849, 8.002, 12.101], [6.69, 4.342, 6.678], [7.545, 0.778, 5.053], [4.416, 7.71, 5.782], [2.776, 3.269, 6.057], [7.093, 0.517, 11.347], [5.593, 3.934, 7.82], [2.401, 5.958, 5.499], [9.656, 5.201, 7.329], [9.346, 6.672, 6.718], [8.199, 1.677, 11.699], [8.824, 0.057, 5.782], [3.243, 3.697, 13.066], [1.493, 7.264, 10.75], [0.826, 8.254, 9.636], [1.202, 10.078, 5.874], [2.55, 5.073, 7.955], [4.798, 6.534, 8.099], [0.404, 6.089, 11.113], [5.463, 5.159, 10.402], [6.364, 1.635, 5.81], [6.758, 3.022, 10.177], [6.475, 1.238, 7.392], [8.465, 2.886, 10.508], [3.366, 1.736, 6.164], [7.773, 1.135, 8.376], [0.888, 9.844, 7.465], [5.167, 5.596, 11.999], [8.456, 7.984, 7.042], [6.737, 3.186, 5.565], [3.652, 5.045, 12.278], [7.206, 0.234, 9.661], [1.851, 8.677, 5.281], [4.319, 3.0, 18.192], [4.562, 2.197, 23.521], [5.596, 2.166, 19.74], [7.621, 2.508, 20.036], [4.877, 6.21, 19.7], [2.81, 1.049, 23.945], [2.685, 10.151, 20.26], [4.705, 4.924, 18.257], [2.808, 10.115, 22.418], [6.314, 10.113, 22.416], [0.584, 4.114, 17.668], [4.561, 3.45, 21.939], [9.974, 9.966, 20.265], [6.313, 8.74, 23.886], [9.812, 8.74, 23.897], [8.072, 8.702, 21.934], [7.927, 9.238, 17.644], [2.809, 6.302, 23.946], [6.499, 4.817, 20.344], [4.561, 0.726, 22.13], [9.809, 4.86, 22.422], [8.061, 5.978, 22.126], [6.312, 1.048, 23.944], [7.951, 0.811, 19.184], [9.035, 3.988, 16.712], [4.561, 7.448, 23.518], [1.061, 3.829, 19.629], [1.053, 8.702, 21.934], [8.063, 3.452, 21.937], [2.606, 5.204, 20.229], [6.647, 7.233, 19.504], [6.172, 9.889, 20.315], [1.06, 0.729, 22.129], [2.808, 4.861, 22.424], [4.56, 5.975, 22.131], [0.95, 0.753, 19.598], [3.138, 8.937, 15.523], [6.313, 3.49, 23.892], [2.881, 2.832, 16.854], [8.063, 0.729, 22.126], [10.309, 9.928, 15.418], [7.516, 4.016, 15.48], [1.06, 3.451, 21.942], [2.807, 8.741, 23.886], [6.311, 6.3, 23.945], [8.063, 2.196, 23.52], [6.311, 4.862, 22.421], [1.671, 4.001, 15.79], [4.562, 8.7, 21.934], [8.064, 3.616, 18.542], [3.742, 7.498, 18.702], [4.556, 0.375, 19.801], [9.314, 7.535, 19.409], [10.258, 2.29, 19.901], [9.932, 5.034, 20.278], [8.063, 7.448, 23.517], [1.307, 7.639, 17.553], [9.807, 3.488, 23.896], [8.054, 9.187, 19.603], [3.175, 7.338, 16.689], [1.058, 7.449, 23.519], [4.491, 0.643, 17.896], [9.808, 6.296, 23.946], [9.811, 10.11, 22.42], [9.811, 1.045, 23.947], [1.059, 5.976, 22.13], [8.17, 5.816, 19.384], [8.609, 5.827, 17.436], [7.994, 7.781, 14.877], [5.652, 4.604, 15.225], [2.811, 3.491, 23.897], [1.06, 2.195, 23.524], [10.251, 4.17, 15.131], [5.911, 10.452, 15.287], [5.718, 1.125, 11.92], [9.356, 1.8, 16.341], [9.45, 7.89, 16.523], [2.495, 2.3, 19.49], [2.328, 5.794, 15.796], [1.241, 7.44, 19.757], [6.08, 8.309, 14.234], [5.024, 6.452, 15.74], [6.657, 8.029, 10.217], [3.872, 0.923, 15.551], [1.719, 3.788, 13.583], [1.581, 9.516, 13.644], [6.02, 5.042, 13.27], [4.076, 3.472, 14.455], [7.168, 0.863, 16.881], [5.506, 2.788, 16.611], [0.819, 0.488, 17.65], [10.234, 2.634, 13.318]]}, "structure_after_r2SCAN": {"cell_angstrom": [10.5, 10.5, 29.0], "elements": "O Si Si O O Si Si O O Si O O Si O O O O O Si O O O O O O O O O Si O O Si O O O Si Si O O O Si O O O Si O O Si O O Si Si Si O Si O O O O Si O O Si Si Si O Si Si O O O O Hf Hf O Hf Hf O O O Hf Hf O O O O O O O O O O Hf O O O Hf Hf Hf O O O O O O Hf O Hf O O O O O O O O O Hf Hf Hf O O O Hf O O O Hf O O Hf Hf Hf O O Hf O O Hf O O Hf O Hf O O O O Nd O O Nd Nd O Nd Nd O Nd O O Nd O O Nd", "tags": "10001011111010010011000010101010111011110000100001011100011010100010011012111211221212221212222112122111222112121122222121111112121121222211112211111111111111111111", "positions_angstrom": [[10.234, 0.129, 9.713], [2.773, 7.508, 5.934], [5.548, 6.995, 6.738], [3.584, 1.217, 7.68], [3.842, 0.494, 10.282], [3.217, 6.475, 8.445], [9.523, 5.674, 10.348], [1.258, 1.58, 14.831], [1.763, 1.779, 9.478], [4.178, 0.988, 11.818], [8.596, 2.39, 8.931], [2.497, 7.604, 7.534], [0.187, 0.832, 15.836], [8.548, 8.969, 5.776], [0.393, 4.509, 6.513], [7.309, 9.49, 11.871], [6.854, 7.806, 7.25], [10.115, 5.268, 8.876], [3.34, 1.638, 9.223], [5.46, 7.255, 11.873], [9.142, 8.653, 8.347], [6.147, 5.694, 5.977], [2.276, 0.732, 5.547], [8.913, 0.657, 7.314], [8.714, 4.436, 11.062], [10.33, 0.14, 5.169], [0.927, 0.844, 11.975], [8.212, 4.478, 7.22], [0.571, 1.31, 10.469], [4.796, 1.503, 5.397], [8.423, 6.823, 10.215], [2.027, 4.667, 6.467], [2.856, 6.73, 9.976], [10.201, 2.652, 10.733], [3.603, 2.481, 12.017], [0.05, 9.358, 8.767], [5.533, 3.794, 9.48], [4.13, 3.003, 9.553], [3.645, 0.082, 13.011], [1.885, 7.977, 12.091], [6.69, 4.342, 6.678], [7.545, 0.778, 5.053], [4.416, 7.71, 5.782], [2.776, 3.269, 6.057], [7.16, 0.488, 11.325], [5.593, 3.934, 7.82], [2.401, 5.958, 5.499], [9.656, 5.201, 7.329], [9.346, 6.672, 6.718], [8.236, 1.674, 11.668], [8.824, 0.057, 5.782], [3.226, 3.797, 12.856], [1.492, 7.262, 10.75], [0.831, 8.276, 9.648], [1.202, 10.078, 5.874], [2.55, 5.073, 7.955], [4.798, 6.534, 8.099], [0.387, 6.107, 11.105], [5.497, 5.216, 10.304], [6.364, 1.635, 5.81], [6.734, 3.026, 10.198], [6.475, 1.238, 7.392], [8.448, 2.913, 10.483], [3.366, 1.736, 6.164], [7.773, 1.135, 8.376], [0.888, 9.844, 7.465], [5.172, 5.657, 11.879], [8.456, 7.984, 7.042], [6.737, 3.186, 5.565], [3.634, 5.157, 12.099], [7.23, 0.205, 9.642], [1.851, 8.677, 5.281], [4.378, 3.0, 17.877], [4.638, 2.208, 23.099], [5.705, 2.143, 19.345], [7.754, 2.488, 19.635], [4.951, 6.21, 19.26], [2.887, 1.06, 23.523], [2.751, 10.16, 19.859], [4.831, 4.929, 17.773], [2.885, 10.125, 21.996], [6.39, 10.124, 21.994], [0.639, 4.095, 17.309], [4.638, 3.461, 21.517], [10.033, 9.984, 19.868], [6.39, 8.751, 23.464], [9.888, 8.75, 23.475], [8.149, 8.713, 21.512], [7.972, 9.282, 17.207], [2.886, 6.312, 23.524], [6.549, 4.847, 19.932], [4.638, 0.736, 21.708], [9.885, 4.87, 22.0], [8.137, 5.989, 21.704], [6.389, 1.059, 23.522], [8.041, 0.826, 18.729], [9.096, 4.071, 16.35], [4.637, 7.458, 23.096], [1.127, 3.818, 19.235], [1.13, 8.712, 21.512], [8.14, 3.463, 21.515], [2.675, 5.214, 19.798], [6.701, 7.245, 19.053], [6.27, 9.893, 19.904], [1.137, 0.74, 21.707], [2.884, 4.872, 22.002], [4.636, 5.986, 21.709], [1.009, 0.76, 19.249], [3.078, 9.094, 15.293], [6.389, 3.5, 23.47], [2.91, 2.804, 16.599], [8.14, 0.739, 21.704], [10.357, 9.93, 15.091], [7.492, 4.067, 15.244], [1.137, 3.461, 21.52], [2.884, 8.752, 23.464], [6.388, 6.311, 23.523], [8.14, 2.206, 23.098], [6.388, 4.873, 21.999], [1.782, 4.012, 15.457], [4.639, 8.711, 21.512], [8.176, 3.664, 18.194], [3.768, 7.515, 18.354], [4.635, 0.349, 19.413], [9.375, 7.575, 19.022], [10.297, 2.302, 19.556], [10.049, 5.109, 19.864], [8.139, 7.458, 23.095], [1.297, 7.683, 17.2], [9.883, 3.498, 23.474], [8.12, 9.231, 19.158], [3.161, 7.443, 16.381], [1.134, 7.459, 23.097], [4.567, 0.608, 17.528], [9.884, 6.307, 23.525], [9.888, 10.12, 21.998], [9.888, 1.055, 23.525], [1.135, 5.987, 21.709], [8.241, 5.849, 19.003], [8.711, 5.893, 17.072], [8.17, 7.697, 14.493], [5.622, 4.686, 15.081], [2.888, 3.501, 23.475], [1.137, 2.206, 23.102], [10.326, 4.247, 14.819], [5.967, 10.444, 14.968], [5.778, 1.068, 11.875], [9.349, 1.815, 15.83], [9.498, 7.944, 16.193], [2.559, 2.307, 19.162], [2.419, 5.806, 15.563], [1.222, 7.375, 19.404], [6.206, 8.326, 14.046], [5.092, 6.614, 15.436], [6.719, 8.071, 10.173], [3.914, 0.93, 15.304], [1.674, 3.807, 13.239], [1.593, 9.618, 13.463], [5.983, 5.005, 13.114], [3.913, 3.668, 14.342], [7.208, 0.938, 16.48], [5.526, 2.727, 16.271], [0.776, 0.557, 17.316], [10.226, 2.643, 13.168]]}, "notes_on_the_results": {"known_limit": "Where our DFT code holds a lanthanide's 4f shell in the core, it uses pslibrary's PAW files with an added f projector. That projector was set by agreement with VASP, so a repeat in VASP isn't wholly independent. "}, "run_times": ["melt and quench of 2 cells with the learned potential PET-MAD, 64 runs (164 atoms): 2,869 to 5,592 s each on 4 vCPUs (AMD EPYC, Intel Xeon).", "r²SCAN relaxation in our DFT code, 127 runs (164 atoms): 146 to 1,504 s each on 16 vCPUs (AMD EPYC, Intel Xeon).", "HSE06 single point in our DFT code, 4 runs (164 atoms): 504 to 680 s each on 16 vCPUs (AMD EPYC, Intel Xeon)."]}